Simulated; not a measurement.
{"formula": "BaNiFeF7", "space_group": "Cc", "property": "electric field gradients and quadrupole couplings", "method": {"name": "r²SCAN+U (U = 2.4 eV on Ni and 2.5 eV on Fe)", "program": "our DFT code", "known_error": "In our tests on 74 crystals, none a known magnet or with a U, 83 quadrupole couplings lay typically 10% from the measured ones, but small ones can be far off, and in four salts with nearly degenerate d orbitals Fe's Mössbauer splittings were mostly 1.6 to 3 times too large."}, "notes": ["The gradients are for atoms at rest. Vzz is the tensor's principal value of largest size. A coupling is the size of eQVzz/h, for the isotope's tabulated quadrupole moment Q (Stone, IAEA, INDC(NDS)-0833, 2021). A site's number counts its element's sites in the structure's order.", "The gradient at Ni is less sure than the known error says. In our repeats of gradients over 0.3 × 10²¹ V/m² that passed our other checks, our DFT code's and VASP's sizes differed by over a quarter at 17 of 48 sites of Ni and 12 of 44 of Ir, against 4% of all others.", "The gradients are those of the magnetic state, whose order, uneven filling of the orbitals or slight distortion can give a site a gradient or an asymmetry that the structure's symmetry forbids. Where it makes a site's atoms differ, the largest is given. An NQR line leaves out the hyperfine field of that order, which would split it.", "The remaining notes are on the crystal's structure and ground state.", "In our tests on five chlorides and bromides, the gap in r²SCAN with a U was up to 1.5 eV too narrow. We have tested no fluoride, whose gap may be several eV too narrow.", "r²SCAN+U can choose the wrong magnetic order, or give one to a crystal that really has none."], "caution": "Some of these results are doubtful; see the notes after them.", "structure": {"cell": {"a": 10.822, "b": 9.839, "c": 5.569, "beta": 117.77}, "sites": [["Ba", "4a", 0, 0.1808, 0], ["Ni", "4a", 0.1925, 0.3968, 0.6271], ["Fe", "4a", 0.3164, 0.1139, 0.8651], ["F", "4a", 0.0018, 0.3085, 0.507], ["F", "4a", 0.1271, 0.4415, 0.2412], ["F", "4a", 0.139, 0.0415, 0.7683], ["F", "4a", 0.2581, 0.2796, 0.9809], ["F", "4a", 0.2576, 0.2119, 0.5267], ["F", "4a", 0.3745, 0.0461, 0.2374], ["F", "4a", 0.3807, 0.4586, 0.7348]], "relaxed_in": "r²SCAN+U (U = 2.4 eV on Ni and 2.5 eV on Fe)", "starting_structure": "a calculated one from the Open Quantum Materials Database"}, "values": {"sites": {"Ba": {"Vzz_1e21_V_per_m2": -6.95, "asymmetry": 0.63, "Vzz_axis": "at 28° to its shortest bond (to F)", "isotope": "137Ba", "quadrupole_coupling_size_MHz": 39.7, "highest_NQR_line_MHz": 21.1}, "Ni": {"Vzz_1e21_V_per_m2": -2.26, "asymmetry": 0.14, "isotope": "61Ni", "quadrupole_coupling_size_MHz": 8.84, "highest_NQR_line_MHz": 4.43}, "Fe": {"Vzz_1e21_V_per_m2": -3.88, "asymmetry": 0.22}, "F1": {"Vzz_1e21_V_per_m2": 7.88, "asymmetry": 0.1}, "F2": {"Vzz_1e21_V_per_m2": 7.81, "asymmetry": 0.93}, "F3": {"Vzz_1e21_V_per_m2": 6.61, "asymmetry": 0.37}, "F4": {"Vzz_1e21_V_per_m2": -5.08, "asymmetry": 0.88}, "F5": {"Vzz_1e21_V_per_m2": 4.97, "asymmetry": 0.9}, "F6": {"Vzz_1e21_V_per_m2": 8.99, "asymmetry": 0.59}, "F7": {"Vzz_1e21_V_per_m2": 7.1, "asymmetry": 0.46}}}, "ground_state": {"method": "r²SCAN+U", "program": "our DFT code", "energy_above_hull_meV_per_atom": 12, "magnetic_order": "antiferromagnetic"}, "notes_on_the_results": {"notes": ["Where the asymmetry is near 1, Vzz's sign and axis say little."]}, "run_times": {"this_property": ["Our DFT code, r²SCAN+U single point with electric field gradients (40 atoms, 84 k-points, spin-polarised): 3.1 min on 16 vCPUs (AMD EPYC)."]}}